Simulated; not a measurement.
{"formula": "Zr5SnP2", "space_group": "I4/mcm", "property": "relaxed structure and formation energy", "method": {"name": "r²SCAN", "program": "dft", "known_error": "On compounds other than oxides and halides in our tests, it missed measured formation enthalpies by 0.06 eV per atom and volumes by 1.6% on average. Its competing phases and elements may have used any of our builds. Put on one zero, their energies agreed within 0.13 meV per atom in nine of ten, but about one magnetic run in fifty ended in another state."}, "notes": ["A learned potential took the relaxation's first steps, and DFT finished it. No distortion of lower symmetry was looked for, except any that an order of spins or orbitals brings, so the crystal may be unstable against one.", "The values with spin–orbit coupling rest on a further run, with no atom moved. All the others leave it out.", "The hull is built from a list of measured and predicted phases of these elements, in the same method. Most of those were relaxed by a learned potential and then loosely by DFT, which in a few left the potential's cell as it was.", "In our tests the cohesive energies of 22 transition metals missed by 0.4 eV per atom on average, and a compound carries its elements' errors in proportion.", "The states at the Fermi level are averaged over about 0.1 eV.", "A label such as Zr1 counts that element's sites, in the structure's order.", "Our list of phases has no other structure of this formula, so none was compared.", "r²SCAN puts grey tin, the reference for Sn, about 0.1 eV per atom too far below white tin, the metal (against the real difference in Mehl et al., arXiv:2010.07168). So a metal's formation energy can be about 0.1 eV too high for each Sn atom, as our fit to measured intermetallics also finds, with a wide scatter. That changes its energy above the hull only where elemental Sn is a competing phase."], "values": {"formation_energy_eV_per_atom": -1.104, "energy_above_hull_meV_per_atom": 0, "cohesive_energy_eV_per_atom": 5.91, "band_gap_eV": 0.0, "states_at_fermi_level_per_eV_per_atom": 0.8, "unenhanced_sommerfeld_coefficient_mJ_per_K2_per_mol_of_atoms": 1.87, "density_g_per_cm3": 6.71, "volume_Å3_per_atom": 19.7, "magnetic_order": "none", "formation_energy_with_spin_orbit_eV_per_atom": -1.105, "band_gap_with_spin_orbit_eV": 0.0, "states_at_fermi_level_with_spin_orbit_per_eV_per_atom": 0.79, "dimensions_of_bonding": 3, "is_polar": false, "nearest_neighbours_Å": {"Zr–P": 2.65, "Zr–Sn": 3.01}, "neighbours": {"Zr1": "4 P at 2.72 Å, 2 Sn at 3.16 Å and 8 Zr at 3.19 Å", "Zr2": "3 P (1 at 2.65 and 2 at 2.75 Å), 2 Sn at 3.01 Å and 11 Zr at 3.15 to 3.76 Å", "Sn": "10 Zr (8 at 3.01 and 2 at 3.16 Å)", "P": "8 Zr (2 at 2.65, 2 at 2.72 and 4 at 2.75 Å) and 1 P at 2.86 Å"}, "lowest_mixture_of_other_formulas": [{"formula": "Zr14P9", "space_group": "Pnnm", "share_of_atoms": 0.496, "formation_energy_eV_per_atom": -1.367, "structure_is_from": "the Materials Project"}, {"formula": "Zr6Sn2P", "space_group": "P-62m", "share_of_atoms": 0.388, "formation_energy_eV_per_atom": -0.813, "structure_is_by_analogy": true}, {"formula": "Zr5Sn3P", "space_group": "P6_3/mcm", "share_of_atoms": 0.116, "formation_energy_eV_per_atom": -0.925, "structure_is_from": "the Materials Project"}], "energy_above_that_mixture_meV_per_atom": -3}, "structure": {"cell": {"a": 7.062, "c": 12.641}, "sites": [["Zr", "4c", 0, 0, 0], ["Zr", "16l", 0.1575, 0.6575, 0.1384], ["Sn", "4a", 0, 0, 0.25], ["P", "8h", 0.3568, 0.8568, 0]], "relaxed_in": "r²SCAN", "before_relaxation": {"source": "a guess, made by putting other elements into another crystal's structure, and relaxing or resizing it with learned potentials", "space_group": "I4/mcm", "cell": {"a": 7.072, "c": 12.71}, "sites": [["Zr", "4c", 0, 0, 0], ["Zr", "16l", 0.1585, 0.6585, 0.1371], ["Sn", "4a", 0, 0, 0.25], ["P", "8h", 0.3568, 0.8568, 0]]}}, "notes_on_the_results": {"notes": ["Through its 4 P, Zr1 shares edges with 8 Zr, and corners with 12 Zr (Zr–P–Zr 134 to 137°). Through its 3 P, Zr2 shares a face with 1 Zr, edges with 4 Zr, and corners with 10 Zr (Zr–P–Zr 88 to 144°). That count leaves out Sn.", "The formation energy is relative to ω-Zr (lower in r²SCAN than its usual form), grey Sn and black P (measured enthalpies usually start from red P or else from white P, which lies higher).", "The relaxed crystal is itself among the listed phases, one built by analogy with a form of Zr₅SnSi₂.", "No lower state came from starting with parallel or opposed spins."]}, "run_times": {"relaxation_and_ground_state": ["The learned potential PET-MAD, first guess at the structure, which DFT may not use (16 atoms): 9 s on 4 vCPUs (AMD EPYC).", "r²SCAN single point, 8 runs (16 atoms): from 14 s (5×5×5 k-mesh, light settings) to 27 s (5×5×5 k-mesh, spin-polarised, light settings) on 4 vCPUs, summing to 3.0 min.", "r²SCAN single point, 5 runs (spin-polarised, light settings): from 11 s to 16 s (both of those: 16 atoms, 5×5×5 k-mesh) on 16 vCPUs (AMD EPYC), summing to 67 s.", "r²SCAN relaxation (16 atoms, 147 k-points, 6 steps): 12 s on 16 vCPUs (AMD EPYC).", "r²SCAN single point with band energies (16 atoms, 144 k-points, bands at 90 k-points): 14 s on 16 vCPUs (AMD EPYC).", "r²SCAN single point with density of states (16 atoms, 75 k-points, 600-point k-mesh for the density of states): 9 s on 16 vCPUs (AMD EPYC).", "r²SCAN+SOC single point with density of states (16 atoms, 75 k-points, 600-point k-mesh for the density of states): 32 s on 16 vCPUs (AMD EPYC).", "Together these used 48 vCPU-minutes."]}}